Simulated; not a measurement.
{"formula": "LuFeO3", "space_group": "Pnma", "property": "band gap and magnetic moments under pressure", "method": {"name": "r²SCAN+U (U = 2.5 eV on Fe), from cells of slightly less and more volume with the shape and atoms relaxed, at 0 K", "program": "dft", "known_error": "In our tests of r²SCAN on nine mostly stiff crystals without moments, the gap's dE/d ln V was on average 1.0 eV from the measured one and its dE/dP 7 meV per GPa, though a soft crystal's error per GPa can be many times that, and those tests say nothing of a magnet's slopes."}, "notes": ["The remaining notes are on the crystal's structure and ground state.", "In our tests on oxides, the gap in r²SCAN with a U missed measured ones by 0.5 eV on average, and was about as often too wide as too narrow.", "r²SCAN+U can choose the wrong magnetic order, or give one to a crystal that really has none."], "caution": "Some of these results are doubtful; see the notes after them.", "values": {"gap_slope_with_pressure_meV_per_GPa": -1.9, "gap_slope_with_log_volume_eV": 0.36, "least_direct_gap_slope_with_log_volume_eV": 0.36, "log_moment_slope_with_log_volume": 0.12, "hydrostatic_bulk_modulus_GPa": 196}, "structure": {"cell": {"a": 5.553, "b": 7.588, "c": 5.204}, "sites": [["Lu", "4c", 0.0717, 0.25, 0.478], ["Fe", "4a", 0, 0, 0], ["O", "4c", 0.4519, 0.25, 0.6244], ["O", "8d", 0.1933, 0.5633, 0.6896]], "relaxed_in": "r²SCAN+U (U = 2.5 eV on Fe)", "starting_structure": "a measured one from the Crystallography Open Database"}, "ground_state": {"method": "r²SCAN+U", "program": "dft", "energy_above_hull_meV_per_atom": 0, "band_gap_eV": 2.74, "magnetic_order": "antiferromagnetic"}, "notes_on_the_results": {"notes": ["With 2% less and more volume (steps of 0.02 in ln V), and the shape and atoms relaxed, in the same magnetic order, the pressure changes by +4.10 and −3.75 GPa, which is a bulk modulus of 196 GPa. Each 1% of volume changes a by 0.21%, b by 0.45% and c by 0.34%.", "The r²SCAN+U gap changes by −11 meV when squeezed and by +3 meV when stretched, so dE/d ln V is 0.36 eV and dE/dP is −1.9 meV per GPa. The two sides differ, so that slope is rough.", "The gap stays direct, so the least direct gap has nearly the same slope.", "The integral of the spin density's size, which is 0.89 μB per atom, changes by −0.25% when squeezed and by +0.24% when stretched, so d ln m/d ln V is 0.12.", "A slope of under 1 eV in the volume is within the method's error, so even its sign is unsure."]}, "run_times": {"this_property": ["r²SCAN+U relaxation in a fixed cell, 8 runs (20 atoms, 200 k-points, spin-polarised): from 32 s (2 steps) to 59 s (4 steps) on 16 vCPUs (AMD EPYC), summing to 6.0 min.", "r²SCAN+U single point with band energies, 3 runs (20 atoms, 200 k-points, bands at 75 k-points, spin-polarised): 31 to 40 s each on 16 vCPUs (AMD EPYC), summing to 1.8 min.", "Together these used 2.1 vCPU-hours."]}}